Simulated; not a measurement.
{"formula": "C15H15NO3", "space_group": "P2_1", "property": "Bader charges", "method": {"name": "r²SCAN+rVV10, with Bader's analysis of the density", "program": "our DFT code", "known_error": "In our tests on over 100 crystals, our DFT code's and VASP's mean charges of an element differed by 0.01 e in the median, and by about 0.3 e at most, in perchlorates, where our DFT code's match a calculation with all the electrons."}, "notes": ["Sites are numbered by element in the order of the structure's list, and are given only where an element's atoms differ by 0.05 e or more.", "A Bader charge is not an oxidation state: in a salt it's usually smaller, and in an alloy it also counts how the atoms share the space.", "Our own script averages the atoms' charges, and gives any maximum of the density on a bond between two like atoms of a non-metal or metalloid to those atoms.", "The remaining notes are on the crystal's structure and ground state.", "In a crystal of molecules, the gap in r²SCAN+rVV10 was typically 35 to 45% narrower than by G₀W₀ in our tests."], "structure": {"cell": {"a": 8.108, "b": 5.946, "c": 12.734, "beta": 98.41}, "sites": [["C", "2a", 0.042, 0, 0.2039], ["C", "2a", 0.0294, 0.6996, 0.838], ["C", "2a", 0.0732, 0.3702, 0.1327], ["C", "2a", 0.1147, 0.0149, 0.6028], ["C", "2a", 0.1584, 0.0482, 0.4922], ["C", "2a", 0.2139, 0.9691, 0.216], ["C", "2a", 0.2162, 0.7254, 0.8509], ["C", "2a", 0.2446, 0.3394, 0.1444], ["C", "2a", 0.2466, 0.874, 0.6648], ["C", "2a", 0.2906, 0.6606, 0.609], ["C", "2a", 0.3151, 0.1384, 0.1855], ["C", "2a", 0.2961, 0.8307, 0.9568], ["C", "2a", 0.3377, 0.0771, 0.8257], ["C", "2a", 0.3474, 0.0123, 0.5032], ["C", "2a", 0.3915, 0.8663, 0.601], ["H", "2a", 0.019, 0.5275, 0.1007], ["H", "2a", 0.0368, 0.3676, 0.7723], ["H", "2a", 0.0904, 0.9228, 0.4395], ["H", "2a", 0.1186, 0.2133, 0.4611], ["H", "2a", 0.2046, 0.6066, 0.5403], ["H", "2a", 0.21, 0.8431, 0.0146], ["H", "2a", 0.2681, 0.8119, 0.2476], ["H", "2a", 0.2715, 0.5611, 0.8399], ["H", "2a", 0.3237, 0.4719, 0.1209], ["H", "2a", 0.3428, 0.5276, 0.6619], ["H", "2a", 0.3857, 0.9378, 0.4322], ["H", "2a", 0.4091, 0.7424, 0.9912], ["H", "2a", 0.4114, 0.1733, 0.517], ["H", "2a", 0.4482, 0.1105, 0.192], ["H", "2a", 0.4836, 0.3718, 0.3551], ["O", "2a", -0.0043, 0.0949, 0.6375], ["O", "2a", 0.3436, 0.0574, 0.9318], ["O", "2a", 0.386, 0.244, 0.7841], ["N", "2a", 0.2732, 0.887, 0.7768]], "relaxed_in": "r²SCAN+rVV10", "starting_structure": "a measured one from the Crystallography Open Database"}, "values": {"mean_charges_e": {"C": 0.26, "H": 0.06, "O": -1.21, "N": -1.28}, "charges_of_unlike_sites_e": {"C1": -0.05, "C2": -0.03, "C3": -0.04, "C4": 1.05, "C5": -0.06, "C6": -0.05, "C7": 0.36, "C8": -0.03, "C9": 0.35, "C10": -0.08, "C11": -0.04, "C12": 0.42, "C13": 2.13, "C14": 0.04, "C15": -0.03, "H1": 0.05, "H2": 0.08, "H3": 0.1, "H4": 0.05, "H5": 0.07, "H6": 0.07, "H7": 0.06, "H8": 0.09, "H9": 0.04, "H10": 0.11, "H11": 0.02, "H12": 0.08, "H13": 0.02, "H14": 0.06, "H15": 0.08, "O1": -1.21, "O2": -1.13, "O3": -1.27}, "mean_basin_volumes_Å3": {"C": 9.2, "H": 6.3, "O": 17.2, "N": 10.4}}, "ground_state": {"method": "r²SCAN+rVV10", "program": "our DFT code", "energy_above_hull_meV_per_atom": 204, "magnetic_order": "none"}, "notes_on_the_results": {"notes": ["The basins leave out 3% of the cell, where the density is under 0.001 electrons per bohr³.", "The remaining notes are on the crystal's structure and ground state.", "Its volume ends 5% smaller than in the measured structure from which it began. The calculation leaves out thermal and zero-point expansion."]}, "run_times": {"this_property": ["Our DFT code, r²SCAN+rVV10 single point with Bader charges (68 atoms, 72 k-points): 47 s on 16 vCPUs (AMD EPYC)."]}}